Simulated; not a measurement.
{"formula": "CrF3", "space_group": "R-3c", "property": "phonon spectrum", "method": {"name": "harmonic phonons by finite displacements in r²SCAN+U", "program": "The DFT code for the forces and phonopy 4.13 for the interpolation, with our own scripts for the force constants and sums", "known_error": "In our tests of r²SCAN on magnetic insulators, mostly with a U, the highest optical frequency at Γ, without any longitudinal shift, was typically 1% from the measured one and at worst 35% (17 crystals), and the entropy, which lacks the spins' part, up to 22% too low (4)."}, "notes": ["The force constants are from frozen waves at 8 distinct wavevectors, on a superlattice that is at least 14 Å across.", "The LO–TO splitting is from Born charges and ε∞ found by perturbation theory with PBEsol+U, on the crystal as relaxed in PBEsol+U, with a U of 2.8 eV on Cr, so the longitudinal modes and the highest frequency are less sure than the rest.", "The optical frequencies at Γ are without the shift of the longitudinal modes.", "The sums over the modes are given whether or not the crystal survives to each temperature, and leave out anharmonicity, thermal expansion and the spins' part.", "An instability between the calculated wavevectors could be missed, as could a weak one to a uniform strain.", "The Debye temperature is that of a Debye spectrum with the same mean frequency, and can lie far from the usual one, which rests on the sound waves.", "The dispersion's lines are in the reciprocal axes of the conventional cell, and run from Γ up to the wave that doubles the primitive cell. A point with * is interpolated, which is least sure for the lowest branches, and can make a real mode imaginary. At ζ = 0 the longitudinal modes have their shift for that direction.", "Wavevectors q are in the reciprocal axes of the conventional cell.", "The remaining notes are on the crystal's structure and ground state.", "In our tests on five chlorides and bromides, the gap in r²SCAN with a U was up to 1.5 eV too narrow. We have tested no fluoride, whose gap may be several eV too narrow.", "r²SCAN+U can choose the wrong magnetic order, or give one to a crystal that really has none."], "caution": "The crystal's structure or ground state is in some doubt; see the notes after the results.", "structure": {"cell": {"a": 4.916, "c": 13.296}, "sites": [["Cr", "6b", 0, 0, 0], ["F", "18e", 0.3685, 0, 0.25]], "relaxed_in": "r²SCAN+U (U = 1 eV on Cr)", "starting_structure": "a measured one from the Crystallography Open Database"}, "values": {"has_imaginary_modes": false, "highest_frequency_cm-1": 701, "optical_frequencies_at_gamma_cm-1": [160, 160, 215, 215, 256, 262, 275, 284, 284, 290, 326, 326, 443, 443, 448, 520, 525, 525, 526, 526, 643], "highest_longitudinal_frequency_at_gamma_cm-1": 701, "frequencies_at_zone_boundary_cm-1": {"q = (0, 1/2, 1)": [103, 106, 158, 166, 175, 193, 214, 217, 229, 247, 267, 282, 284, 296, 332, 458, 469, 510, 522, 523, 525, 526, 607, 627], "q = (1/2, 0, 1/2)": [134, 134, 147, 147, 185, 185, 205, 205, 253, 253, 287, 287, 352, 352, 374, 374, 404, 404, 536, 536, 539, 539, 665, 665], "q = (0, 0, 3/2)": [141, 141, 141, 141, 194, 194, 241, 241, 241, 241, 251, 251, 375, 375, 375, 375, 385, 385, 538, 538, 538, 538, 678, 678]}, "dispersion_cm-1": {"(ζ, 0, 0)": {"ζ = 0": [0, 0, 0, 160, 160, 215, 216, 256, 262, 275, 284, 290, 294, 326, 326, 443, 448, 448, 520, 525, 525, 526, 643, 689], "ζ = 3/8*": [97, 106, 140, 162, 167, 205, 206, 226, 232, 268, 288, 289, 306, 343, 362, 392, 426, 441, 529, 530, 536, 536, 652, 664], "ζ = 3/4": [89, 129, 151, 157, 184, 205, 208, 230, 243, 252, 262, 274, 314, 358, 366, 391, 395, 471, 523, 531, 538, 539, 649, 670], "ζ = 9/8*": [98, 108, 145, 159, 168, 216, 224, 233, 243, 254, 261, 274, 332, 334, 365, 391, 431, 431, 530, 530, 536, 537, 660, 676], "ζ = 3/2": [103, 106, 158, 166, 175, 193, 214, 217, 229, 247, 267, 282, 284, 296, 332, 458, 469, 510, 522, 523, 525, 526, 607, 627]}, "(ζ, ζ, 0)": {"ζ = 0": [0, 0, 0, 160, 160, 215, 216, 256, 262, 275, 284, 290, 294, 326, 326, 443, 448, 448, 520, 525, 525, 526, 643, 689], "ζ = 1/6*": [63, 102, 105, 162, 165, 212, 213, 234, 238, 264, 285, 292, 305, 340, 366, 401, 406, 460, 522, 529, 531, 537, 649, 671], "ζ = 1/4": [89, 139, 143, 164, 169, 196, 203, 214, 231, 273, 282, 289, 299, 359, 367, 372, 410, 473, 523, 532, 537, 537, 647, 663], "ζ = 1/3*": [117, 143, 145, 169, 172, 183, 202, 212, 227, 270, 281, 282, 294, 335, 337, 405, 443, 488, 523, 531, 532, 539, 633, 651], "ζ = 1/2": [103, 106, 158, 166, 175, 193, 214, 217, 229, 247, 267, 282, 284, 296, 332, 458, 469, 510, 522, 523, 525, 526, 607, 627]}, "(0, 0, ζ)": {"ζ = 0": [0, 0, 0, 160, 160, 215, 215, 256, 262, 284, 284, 290, 293, 326, 326, 443, 443, 448, 525, 525, 526, 526, 643, 701], "ζ = 3/8*": [42, 42, 59, 161, 161, 216, 216, 249, 258, 281, 281, 287, 308, 330, 330, 436, 436, 443, 526, 526, 529, 529, 647, 698], "ζ = 3/4*": [81, 81, 112, 162, 162, 220, 220, 242, 245, 272, 272, 278, 334, 340, 340, 419, 419, 429, 529, 529, 535, 535, 658, 690], "ζ = 9/8*": [115, 115, 156, 157, 157, 224, 228, 228, 243, 257, 257, 264, 356, 356, 360, 397, 397, 408, 534, 534, 539, 539, 669, 683], "ζ = 3/2": [141, 141, 141, 141, 194, 194, 241, 241, 241, 241, 251, 251, 375, 375, 375, 375, 385, 385, 538, 538, 538, 538, 678, 678]}}, "density_of_states": {"bin_width_cm-1": 40, "percent_of_modes": [0, 1, 4, 9, 10, 11, 10, 9, 6, 4, 4, 5, 1, 17, 0, 2, 6, 0]}, "mean_frequency_cm-1": 337, "mean_frequency_by_element_cm-1": {"Cr": 339, "F": 337}, "debye_temperature_of_the_mean_frequency_K": 647, "widest_gap_cm-1": 66, "branch_groups": [{"branches": 18, "range_cm-1": [0, 510], "kinetic_energy_percent": {"F": 73, "Cr": 27}}, {"branches": 4, "range_cm-1": [520, 541], "kinetic_energy_percent": {"F": 80, "Cr": 20}}, {"branches": 2, "range_cm-1": [607, 701], "kinetic_energy_percent": {"F": 84, "Cr": 16}}], "zero_point_energy_meV_per_atom": 62.7, "vibrational_free_energy_meV_per_atom": {"50 K": 63, "100 K": 61, "200 K": 53, "298 K": 37, "600 K": -49, "1000 K": -219}, "vibrational_entropy_J_per_K_mol_atoms": {"50 K": 0.8, "100 K": 4.0, "200 K": 12.1, "298 K": 19.2, "600 K": 34.5, "1000 K": 46.7}, "isochoric_heat_capacity_J_per_K_mol_atoms": {"50 K": 2.2, "100 K": 7.7, "200 K": 15.7, "298 K": 19.7, "600 K": 23.4, "1000 K": 24.4}, "isochoric_specific_heat_at_298_K_J_per_g_K": 0.722, "mean_on_site_force_constant_N_per_m": {"Cr": 434, "F": 158}, "rms_displacement_along_one_axis_at_298_K_Å": {"Cr": 0.068, "F": 0.095}, "rms_displacement_along_one_axis_at_0_K_Å": {"Cr": 0.037, "F": 0.059}, "rms_displacement_by_axis_at_298_K_Å": {"Cr": {"c": 0.066, "perpendicular to c": 0.07}, "F": {"c": 0.098, "perpendicular to c": 0.094}}}, "measured": ["The measured heat capacity is 19.69 J/(K·mol of atoms), at 298 K, by adiabatic calorimetry (quoted by Dumaire et al., Thermo, 2021).", "The measured standard entropy is 23.47 J/(K·mol of atoms), at 298.15 K, from the measured heat capacity (Hansen and Griffel, The Journal of Chemical Physics, 1958).", "A measured heat capacity is at constant pressure, and so tends to lie above one at constant volume. It also includes any share of the spins and of the conduction electrons.", "A measured entropy includes any share of the spins and of the conduction electrons, and what expansion adds, which a value at a fixed volume leaves out.", "Measured: heat capacity 78.7 J/(mol K), or 19.7 J/(K·mol of atoms) (298 K).", "Measured: heat capacity 78.74 J/(mol K) (298 K).", "Measured: standard entropy 93.88 J/(mol K) (298.15 K, calorimetry).", "Measured: standard entropy 22.44 cal/(mol K) (298 K).", "Measured: standard entropy 94.1 J/(mol K) (hexagonal, 298 K)."], "ground_state": {"method": "r²SCAN+U", "program": "dft", "energy_above_hull_meV_per_atom": 0, "magnetic_order": "antiferromagnetic"}, "notes_on_the_results": {"notes": ["The zone's boundary is listed only where a wave doubles the cell. The softest mode there has 54% of its kinetic energy on Cr and 46% on F.", "The forces are those of its calculated antiferromagnetic order at 0 K.", "The remaining notes are on the crystal's structure and ground state.", "In rougher runs, whose k-points may differ, another magnetic order lies only 2.6 meV per Cr above the one that is given, and has a gap in r²SCAN+U that is about 0.5 eV narrower."]}, "run_times": {"this_property": ["r²SCAN+U single point, 7 runs (8 atoms, 128 k-points, spin-polarised): 9 to 25 s each on 4 vCPUs (AMD EPYC), summing to 2.4 min.", "r²SCAN+U single point, 43 runs (spin-polarised): from 12 s (16 atoms, 64 k-points) to 39 s (32 atoms, 32 k-points) on 16 vCPUs (AMD EPYC), summing to 17 min.", "PBEsol+U single point, 2 runs (8 atoms, spin-polarised): 6 s (100 k-points) and 13 s (432 k-points) on 4 vCPUs (AMD EPYC).", "PBEsol+U relaxation (8 atoms, 100 k-points, spin-polarised, 5 steps): 9 s on 4 vCPUs (AMD EPYC).", "PBEsol+U single point with band energies, 2 runs (8 atoms, 432 k-points, spin-polarised): 11 s (bands at 68 k-points) and 22 s (bands at 146 k-points) on 4 vCPUs (AMD EPYC).", "PBEsol+U DFPT permittivity and Born charges with their ground state (8 atoms, 100 k-points, spin-polarised): 37 s on 16 vCPUs (AMD EPYC).", "phonopy, phonon spectrum and thermal properties from given force constants (8 atoms): 3 s on 4 vCPUs (AMD EPYC).", "phonopy, phonon density of states from given force constants (8 atoms): 3 s on 4 vCPUs (AMD EPYC).", "phonopy, phonon dispersion from given force constants (8 atoms): 2 s on 4 vCPUs (AMD EPYC).", "Together these used 5.0 vCPU-hours."]}}